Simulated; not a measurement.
{"formula": "Zr4RhZn3", "space_group": "P4/mmm", "property": "optical response and colour of a metal", "method": {"name": "r²SCAN", "program": "dft", "known_error": "In our tests on 21 metals, its reflectance near 633 nm missed the measured one by 4 percentage points in the median, but by 19 to 28 in copper, TiN and AuAl₂, and in an earlier test by 38 in VN."}, "notes": ["The spectrum is that of independent particles, without local fields or spin–orbit coupling. The free electrons' damping isn't calculated, but taken as 0.1 eV. The transitions between bands are smeared by 0.1 eV, and their lifetimes, which would smooth peaks and dips, are left out.", "A reflectance is a flat surface's at normal incidence, and the colour is that of its mirror reflection in daylight. They and ε are means over polarisations. The film is free-standing and has that mean ε, and the sunlight is AM1.5G. The sphere is far smaller than the wavelength, and a value for a range is a mean over photon energy. The dip is the lowest clear local minimum from 390 to 750 nm, and its place is only rough.", "The lowest plasmon is taken as the first energy at which ε₁ rises through zero with an ε₂ under 2, or under 5 if that zero is sharp. The strongest peak of energy loss can lie far higher. Over 8 eV ε₁ often grazes zero, so the plasmon can be many eV wide, and another zero could have counted. Its energy hasn't been tested against measurement."], "structure": {"cell": {"a": 3.336, "c": 13.059}, "sites": [["Zr", "2g", 0, 0, 0.121], ["Zr", "2g", 0, 0, 0.3738], ["Rh", "1c", 0.5, 0.5, 0], ["Zn", "1d", 0.5, 0.5, 0.5], ["Zn", "2h", 0.5, 0.5, 0.2477]], "relaxed_in": "r²SCAN", "starting_structure": "a calculated one from the Alexandria database"}, "values": {"unscreened_plasma_energy_of_free_electrons_eV": 3.1, "least_unscreened_plasma_energy_over_polarisations_eV": 2.45, "polarisation_of_plasmon_and_onset": "across c", "lowest_plasmon_eV": 15.11, "interband_onset_eV": null, "reflectance_percent": {"450 nm": 50, "550 nm": 57, "633 nm": 58, "650 nm": 58}, "permittivity_at_633_nm": {"ε1": -1.4, "ε2": 24}, "dip_in_reflectance": {"wavelength_nm": 390, "reflectance_percent": 43}, "interband_ε2": {"0.5 eV": 49, "0.75 eV": 38, "1 eV": 38, "1.25 eV": 37, "1.5 eV": 28, "2 eV": 23, "3 eV": 12, "5 eV": 8.1}, "plasmonic_quality_−ε1/ε2_at_633_nm": 0.06, "colour_CIELAB": {"L*": 80, "a*": -1, "b*": 6, "C*": 6}, "sunlight_absorbed_by_an_opaque_piece_percent": 43, "daylight_through_a_10_nm_film_percent": 22, "width_of_hyperbolic_range_eV": 0.0, "absorption_of_a_small_sphere_in_water_um2_per_um3": {"400 to 700 nm": 16, "700 to 1350 nm": 4.5}, "mean_interband_ε2_from_800_to_2500_nm": 37}, "ground_state": {"method": "r²SCAN", "program": "dft", "energy_above_hull_meV_per_atom": 24, "magnetic_order": "none"}, "notes_on_the_results": {"notes": ["The free electrons' plasma energy is 3.10 eV (3.4 across c and 2.5 along c). The plasmon is given for light polarised across c, where the crystal conducts best. That polarisation's ε₁ first rises through zero at 0.78 eV, but with an ε₂ of 38 that is too damped to count as a plasmon. The lowest zero that is sharp, or has little loss, is the plasmon at 15.11 eV.", "For light polarised across c, the ε₂ of the transitions between bands is already over 1 at 0.3 eV, the lowest energy that is looked at, so no onset is given. A clear window, in which it stays under 1 just above the plasmon, is looked for only where the plasmon lies under 5 eV.", "The absorption of a small sphere of it in water has no strong, clear peak between 0.5 and 5 eV, but rises to 63 μm² per μm³ by 5 eV. The sphere's plasmon needs ε₁ near −3.5 and a small ε₂.", "From 0.43 eV to 0.78 eV, ε₁ is negative for one polarisation and positive for another, and that is the widest of several such stretches. But to count as hyperbolic it has to be larger in size than ε₂ in both, and no such range is 0.05 eV wide. Within that stretch it comes nearest at 0.56 eV, where ε is −16 + 53i across c and 14 + 46i along c."]}, "run_times": {"this_property": ["r²SCAN single point with independent-particle optics (8 atoms, 392 k-points, 121 bands, k·p interpolation between the k-points): 56 s on 4 vCPUs (AMD EPYC)."]}}